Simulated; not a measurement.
{"pair": "Nb–Sb", "atomic_numbers": [41, 51], "series": ["Short-range repulsion between Nb and another atom", "Short-range repulsion between Sb and another atom"], "about": "The energy of two neutral atoms as they're pushed together, over that of the separate atoms in the same method. It sets how an ion scatters and slows in plasma etching, sputtering and implantation. Each value is that of the lowest electronic state found with the nuclei at rest. A real collision can be too fast to stay in that state, and can eject electrons, and in a solid the neighbours change the last few eV.", "method": "All-electron calculations in PySCF, spin-unrestricted, with scalar relativity (spin-free X2C), Gaussian nuclei, density fitting and no spin–orbit coupling. The basis is Dyall's uncontracted all-electron triple-zeta one, to which we added even-tempered diffuse functions, and d and f functions in its gaps. It has no counterpoise correction. Of the functionals, r²SCAN is the main one, and only ωB97M-V has a term for dispersion.", "search": "At each distance r²SCAN searched the spins and the numbers of filled σ, π, δ and φ orbitals, in the like double-zeta basis, with real orbitals and the symmetry C2v. It moved one electron at a time, tried the neighbouring distances' configurations and orbitals, and tried opposite spins on the two atoms. The other methods ranked up to twelve of its configurations within 2 eV of its lowest, in that basis. Its own lowest few and each of theirs were then run in the triple-zeta basis, where each method gives its lowest. They all start from r²SCAN's orbitals, so they can miss a state that it puts higher or lacks, as where Hartree–Fock would part the two spins further, or slide into another of the same symmetry. No solution's stability was tested, so one may be a saddle point, and too high. For each free atom, up to eight within 2 eV were run in every method. A d-block atom was also run from every high-spin filling of its s and d orbitals, and of their hybrids. Under about 100 eV, Hartree–Fock then made a like search of its own for the pair, and gives the lower of its two results. MP2 and CCSD(T) weren't run on that search's states.", "correlated_methods": "CCSD(T) is unrestricted MP2 in the triple-zeta basis, plus the difference between CCSD(T) and MP2 in the double-zeta one, without its highest empty orbitals. For the pair it's the lowest over the configurations that are lowest in r²SCAN, ωB97M-V or MP2. A run with an amplitude over 0.6 has broken down, and isn't counted, for the pair or for an atom. CCSD(T) also needs the same Hartree–Fock determinant in both bases. So under 100 eV it isn't given where a jump in the difference between their MP2 correlation energies suggests otherwise, as at about 0.2% of points. MP2 and CCSD(T) correlate the outer 28 of the 92 electrons, and are given only at distances where a gap still lies between those and the rest. In MP2 tests of four heavy pairs that freeze shallow shells, that raised the repulsion by up to 4% at 20 to 110 eV, and by up to 16% at a few eV.", "formulas": "ZBL, Kr–C and Molière aren't calculations of this pair. They're the general screened Coulomb formulas that simulators of sputtering and implantation use, with the last two on Firsov's screening length, as in SDTrimSP's manual (Mutzke et al., report IPP 2019-02).", "numerical_checks": "A sample of 89 pairs was searched again, about twice as widely. Atoms with open d shells are the hardest to search, and there is one such atom in 39 of those pairs, and two in 14. Of the sample's 1845 distances, the second search was over 0.05 eV lower at 5 (at worst by 0.08 eV, for Mg–La at 2.2 Å, or 4% of its energy of 2.11 eV), and the first at 4 (at worst by 0.12 eV, for Br–Zr at 2 Å, or 7.1% of its energy of -1.67 eV). At 24 test geometries of 12 pairs, a much finer grid, exact integrals on the same density, and dropping fewer nearly dependent functions each moved r²SCAN's repulsion by at most 0.004 eV, and at most 0.7%.", "lab_check": "This sort of pair hasn't been checked against measurements, which we have only for pairs of noble gases. Pairs of noble gases missed our check against 26 curves of 14 pairs, which were fitted to the scattering of fast beams between 1954 and 1974, and mostly come from one review (Leonas, Sov. Phys. Usp. 15, 266 (1973)). At the middles of those curves, from 0.4 to 78 eV, r²SCAN's closest approach is off by a mean 5.4% (the mark was 5%, the signed mean is +3.7% and the worst 13%), CCSD(T)'s by 5.4% and the ZBL formula's by 9.7%. In its changes between pairs, of a mean 0.61 Å, r²SCAN is off by 21% (the mark was a third), with the right sign in 219 of the 222 over 0.1 Å.", "doubts": ["Some of these results are doubtful; see the notes after them."], "free_atoms_in_r²SCAN": {"Nb": {"spin": 5, "highest_filled_level_eV": -3.62}, "Sb": {"spin": 3, "highest_filled_level_eV": -5.83}}, "energies_eV": [{"distance_Å": 0.35, "r²SCAN": 8269.2, "LDA": 8244.0, "PBE0": 8264.2, "ωB97M-V": 8269.1, "Hartree–Fock": 8289.5, "ZBL": 8298.3, "Kr–C": 7786.5, "Molière": 8716.7}, {"distance_Å": 0.4, "r²SCAN": 5670.7, "LDA": 5649.1, "PBE0": 5666.3, "ωB97M-V": 5669.8, "Hartree–Fock": 5686.0, "MP2": 5677.0, "CCSD(T)": 5678.7, "ZBL": 5738.8, "Kr–C": 5357.5, "Molière": 6269.4}, {"distance_Å": 0.45, "r²SCAN": 4054.9, "LDA": 4036.5, "PBE0": 4051.6, "ωB97M-V": 4054.3, "Hartree–Fock": 4069.5, "MP2": 4060.9, "CCSD(T)": 4062.2, "ZBL": 4080.1, "Kr–C": 3783.9, "Molière": 4607.6}, {"distance_Å": 0.5, "r²SCAN": 3008.2, "LDA": 2994.5, "PBE0": 3005.9, "ωB97M-V": 3008.6, "Hartree–Fock": 3020.2, "MP2": 3013.7, "CCSD(T)": 3014.6, "ZBL": 2966.9, "Kr–C": 2731.0, "Molière": 3440.5}, {"distance_Å": 0.6, "r²SCAN": 1735.9, "LDA": 1724.0, "PBE0": 1734.0, "ωB97M-V": 1735.9, "Hartree–Fock": 1749.1, "MP2": 1738.3, "CCSD(T)": 1740.1, "ZBL": 1653.1, "Kr–C": 1498.5, "Molière": 1983.8}, {"distance_Å": 0.7, "r²SCAN": 1016.2, "LDA": 1006.8, "PBE0": 1014.6, "ωB97M-V": 1016.2, "Hartree–Fock": 1026.8, "MP2": 1017.3, "CCSD(T)": 1019.0, "ZBL": 970.8, "Kr–C": 867.0, "Molière": 1180.0}, {"distance_Å": 0.8, "r²SCAN": 603.5, "LDA": 596.3, "PBE0": 602.3, "ωB97M-V": 603.3, "Hartree–Fock": 611.6, "MP2": 603.4, "CCSD(T)": 604.9, "ZBL": 592.9, "Kr–C": 521.3, "Molière": 717.2}, {"distance_Å": 0.9, "r²SCAN": 375.6, "LDA": 369.9, "PBE0": 374.7, "ωB97M-V": 375.4, "Hartree–Fock": 382.4, "MP2": 374.9, "CCSD(T)": 376.3, "ZBL": 373.4, "Kr–C": 322.5, "Molière": 443.0}, {"distance_Å": 1.0, "r²SCAN": 244.3, "LDA": 239.3, "PBE0": 243.5, "ωB97M-V": 243.9, "Hartree–Fock": 250.5, "MP2": 243.2, "CCSD(T)": 244.6, "ZBL": 241.3, "Kr–C": 203.7, "Molière": 277.1}, {"distance_Å": 1.1, "r²SCAN": 163.2, "LDA": 158.6, "PBE0": 162.5, "ωB97M-V": 162.6, "Hartree–Fock": 169.4, "MP2": 161.9, "CCSD(T)": 163.3, "ZBL": 159.4, "Kr–C": 130.8, "Molière": 175.1}, {"distance_Å": 1.2, "r²SCAN": 110.4, "LDA": 106.0, "PBE0": 109.6, "ωB97M-V": 109.7, "Hartree–Fock": 116.3, "MP2": 108.8, "CCSD(T)": 110.3, "ZBL": 107.4, "Kr–C": 84.95, "Molière": 111.5}, {"distance_Å": 1.3, "r²SCAN": 74.45, "LDA": 70.86, "PBE0": 74.08, "ωB97M-V": 74.3, "Hartree–Fock": 80.03, "MP2": 73.21, "CCSD(T)": 74.55, "ZBL": 73.71, "Kr–C": 55.71, "Molière": 71.55}, {"distance_Å": 1.4, "r²SCAN": 50.16, "LDA": 46.97, "PBE0": 49.92, "ωB97M-V": 50.08, "Hartree–Fock": 54.88, "MP2": 49.12, "CCSD(T)": 50.11, "ZBL": 51.42, "Kr–C": 36.82, "Molière": 46.18}, {"distance_Å": 1.5, "r²SCAN": 32.96, "LDA": 30.44, "PBE0": 32.87, "ωB97M-V": 33.22, "Hartree–Fock": 37.34, "MP2": 32.32, "CCSD(T)": 33.15, "ZBL": 36.42, "Kr–C": 24.48, "Molière": 29.95}, {"distance_Å": 1.6, "r²SCAN": 21.22, "LDA": 18.96, "PBE0": 21.18, "ωB97M-V": 21.49, "Hartree–Fock": 25.35, "MP2": 20.67, "CCSD(T)": 21.35, "ZBL": 26.15, "Kr–C": 16.36, "Molière": 19.52}, {"distance_Å": 1.8, "r²SCAN": 7.922, "LDA": 6.022, "PBE0": 7.937, "ωB97M-V": 8.162, "Hartree–Fock": 11.6, "MP2": 7.377, "CCSD(T)": 7.949, "ZBL": 13.97, "Kr–C": 7.399, "Molière": 8.379}, {"distance_Å": 2.0, "r²SCAN": 1.4, "LDA": -0.515, "PBE0": 1.412, "ωB97M-V": 1.564, "Hartree–Fock": 5.131, "MP2": 0.825, "CCSD(T)": 1.206, "ZBL": 7.757, "Kr–C": 3.391, "Molière": 3.643}, {"distance_Å": 2.2, "r²SCAN": -1.464, "LDA": -3.19, "PBE0": -1.399, "ωB97M-V": -1.204, "Hartree–Fock": 1.806, "MP2": -1.963, "CCSD(T)": -1.625, "ZBL": 4.442, "Kr–C": 1.57, "Molière": 1.599}, {"distance_Å": 2.4, "r²SCAN": -2.389, "LDA": -3.935, "PBE0": -2.297, "ωB97M-V": -2.09, "Hartree–Fock": 0.248, "MP2": -2.746, "CCSD(T)": -2.481, "ZBL": 2.603, "Kr–C": 0.733, "Molière": 0.708}], "closest_approach": {"about": "The turning point of a head-on collision with that energy in the centre-of-mass frame, by interpolating each method's energies.", "values": [{"energy_eV": 1, "distance_Å": {"r²SCAN": 2.02, "LDA": 1.936, "PBE0": 2.021, "ωB97M-V": 2.029, "Hartree–Fock": 2.274, "MP2": 1.992, "CCSD(T)": 2.01, "ZBL": 2.774, "Kr–C": 2.318, "Molière": 2.315}, "formulas'_errors_in_%_of_r²SCAN's_distance": {"ZBL": 37.4, "Kr–C": 14.8, "Molière": 14.6}, "of_the_methods_but_Hartree–Fock": {"spread_in_%_of_r²SCAN's_distance": 4.6, "against_ZBL": "all stop the atoms closer together"}}, {"energy_eV": 3, "distance_Å": {"r²SCAN": 1.934, "LDA": 1.874, "PBE0": 1.934, "ωB97M-V": 1.94, "Hartree–Fock": 2.114, "MP2": 1.914, "CCSD(T)": 1.928, "ZBL": 2.346, "Kr–C": 2.032, "Molière": 2.047}, "formulas'_errors_in_%_of_r²SCAN's_distance": {"ZBL": 21.3, "Kr–C": 5.1, "Molière": 5.8}, "of_the_methods_but_Hartree–Fock": {"spread_in_%_of_r²SCAN's_distance": 3.4, "against_ZBL": "all stop the atoms closer together"}}, {"energy_eV": 10, "distance_Å": {"r²SCAN": 1.757, "LDA": 1.722, "PBE0": 1.758, "ωB97M-V": 1.762, "Hartree–Fock": 1.838, "MP2": 1.747, "CCSD(T)": 1.759, "ZBL": 1.912, "Kr–C": 1.724, "Molière": 1.758}, "formulas'_errors_in_%_of_r²SCAN's_distance": {"ZBL": 8.8, "Kr–C": -1.9, "Molière": 0.0}, "of_the_methods_but_Hartree–Fock": {"spread_in_%_of_r²SCAN's_distance": 2.3, "against_ZBL": "all stop the atoms closer together"}}, {"energy_eV": 30, "distance_Å": {"r²SCAN": 1.522, "LDA": 1.503, "PBE0": 1.521, "ωB97M-V": 1.524, "Hartree–Fock": 1.557, "MP2": 1.517, "CCSD(T)": 1.523, "ZBL": 1.558, "Kr–C": 1.45, "Molière": 1.5}, "formulas'_errors_in_%_of_r²SCAN's_distance": {"ZBL": 2.4, "Kr–C": -4.7, "Molière": -1.5}, "of_the_methods_but_Hartree–Fock": {"spread_in_%_of_r²SCAN's_distance": 1.4, "against_ZBL": "all stop the atoms closer together"}}, {"energy_eV": 100, "distance_Å": {"r²SCAN": 1.225, "LDA": 1.215, "PBE0": 1.224, "ωB97M-V": 1.224, "Hartree–Fock": 1.24, "MP2": 1.221, "CCSD(T)": 1.225, "ZBL": 1.219, "Kr–C": 1.162, "Molière": 1.224}, "formulas'_errors_in_%_of_r²SCAN's_distance": {"ZBL": -0.5, "Kr–C": -5.2, "Molière": -0.1}, "of_the_methods_but_Hartree–Fock": {"spread_in_%_of_r²SCAN's_distance": 0.9, "against_ZBL": "they disagree on the sign"}}, {"energy_eV": 300, "distance_Å": {"r²SCAN": 0.951, "LDA": 0.947, "PBE0": 0.951, "ωB97M-V": 0.951, "Hartree–Fock": 0.956, "MP2": 0.951, "CCSD(T)": 0.952, "ZBL": 0.949, "Kr–C": 0.915, "Molière": 0.983}, "formulas'_errors_in_%_of_r²SCAN's_distance": {"ZBL": -0.2, "Kr–C": -3.8, "Molière": 3.3}, "of_the_methods_but_Hartree–Fock": {"spread_in_%_of_r²SCAN's_distance": 0.5, "against_ZBL": "they disagree on the sign"}}, {"energy_eV": 1000, "distance_Å": {"r²SCAN": 0.703, "LDA": 0.701, "PBE0": 0.703, "ωB97M-V": 0.703, "Hartree–Fock": 0.705, "MP2": 0.703, "CCSD(T)": 0.704, "ZBL": 0.694, "Kr–C": 0.673, "Molière": 0.733}, "formulas'_errors_in_%_of_r²SCAN's_distance": {"ZBL": -1.3, "Kr–C": -4.3, "Molière": 4.2}, "of_the_methods_but_Hartree–Fock": {"spread_in_%_of_r²SCAN's_distance": 0.3, "against_ZBL": "all stop the atoms farther apart"}}, {"energy_eV": 3000, "distance_Å": {"r²SCAN": 0.5, "LDA": 0.4997, "PBE0": 0.5, "ωB97M-V": 0.5, "Hartree–Fock": 0.501, "MP2": 0.501, "CCSD(T)": 0.501, "ZBL": 0.4982, "Kr–C": 0.4853, "Molière": 0.524}, "formulas'_errors_in_%_of_r²SCAN's_distance": {"ZBL": -0.5, "Kr–C": -3.0, "Molière": 4.7}, "of_the_methods_but_Hartree–Fock": {"spread_in_%_of_r²SCAN's_distance": 0.2, "against_ZBL": "all stop the atoms farther apart"}}]}, "momentum_transfer_cross_section": {"about": "The classical scattering integral of 1 − cos θ over the impact area, at that energy in the centre-of-mass frame, by our own quadrature. A calculated curve counts only where it's positive, so the pair's attraction is left out. The nuclear stopping is the energy that the moving atom loses to one at rest, integrated over the impact area, and so is that area times half its loss in a head-on collision. It's for the elements' mean masses, and leaves out electronic stopping.", "values": [{"energy_eV": 100, "area_Å²": {"r²SCAN": 5.48, "LDA": 5.38, "PBE0": 5.47, "ωB97M-V": 5.47, "Hartree–Fock": 5.61, "MP2": 5.45, "CCSD(T)": 5.48, "ZBL": 5.4, "Kr–C": 4.85, "Molière": 5.32}, "formulas'_errors_in_%_of_r²SCAN's_area": {"ZBL": -1.4, "Kr–C": -11.4, "Molière": -2.9}, "nuclear_stopping": {"Nb on Sb": {"energy_in_the_laboratory_eV": 176, "eV_Å²": {"r²SCAN": 474.0, "ZBL": 467.0}}, "Sb on Nb": {"energy_in_the_laboratory_eV": 231, "eV_Å²": {"r²SCAN": 621.0, "ZBL": 613.0}}}}, {"energy_eV": 300, "area_Å²": {"r²SCAN": 3.41, "LDA": 3.38, "PBE0": 3.41, "ωB97M-V": 3.41, "Hartree–Fock": 3.45, "MP2": 3.4, "CCSD(T)": 3.41, "ZBL": 3.35, "Kr–C": 3.1, "Molière": 3.52}, "formulas'_errors_in_%_of_r²SCAN's_area": {"ZBL": -1.9, "Kr–C": -9.2, "Molière": 3.2}, "nuclear_stopping": {"Nb on Sb": {"energy_in_the_laboratory_eV": 529, "eV_Å²": {"r²SCAN": 886.0, "ZBL": 869.0}}, "Sb on Nb": {"energy_in_the_laboratory_eV": 693, "eV_Å²": {"r²SCAN": 1160.0, "ZBL": 1140.0}}}}, {"energy_eV": 1000, "area_Å²": {"r²SCAN": 1.88, "LDA": 1.87, "PBE0": 1.88, "ωB97M-V": 1.88, "Hartree–Fock": 1.89, "MP2": 1.88, "CCSD(T)": 1.88, "ZBL": 1.85, "Kr–C": 1.74, "Molière": 2.05}, "formulas'_errors_in_%_of_r²SCAN's_area": {"ZBL": -1.5, "Kr–C": -7.6, "Molière": 8.8}, "nuclear_stopping": {"Nb on Sb": {"energy_in_the_laboratory_eV": 1763, "eV_Å²": {"r²SCAN": 1630.0, "ZBL": 1600.0}}, "Sb on Nb": {"energy_in_the_laboratory_eV": 2311, "eV_Å²": {"r²SCAN": 2130.0, "ZBL": 2100.0}}}}, {"energy_eV": 3000, "area_Å²": {"r²SCAN": 1.02, "LDA": 1.01, "PBE0": 1.02, "ωB97M-V": 1.02, "Hartree–Fock": 1.02, "MP2": 1.02, "CCSD(T)": 1.02, "ZBL": 0.992, "Kr–C": 0.939, "Molière": 1.11}, "formulas'_errors_in_%_of_r²SCAN's_area": {"ZBL": -2.4, "Kr–C": -7.7, "Molière": 9.2}, "nuclear_stopping": {"Nb on Sb": {"energy_in_the_laboratory_eV": 5289, "eV_Å²": {"r²SCAN": 2640.0, "ZBL": 2580.0}}, "Sb on Nb": {"energy_in_the_laboratory_eV": 6932, "eV_Å²": {"r²SCAN": 3460.0, "ZBL": 3380.0}}}}]}, "electronic_states": {"about": "In r²SCAN. The screening is the energy as a share of the bare nuclei's repulsion. The spin is the excess of electrons with one spin over those with the other, or 2S. Where S² is well over S(S + 1), the determinant mixes several spin states, and its spin needn't be the true ground state's. Other methods' spins are given where their lowest configuration's differs. A dipole is positive if the second atom's end is. The next configuration's energy is over the lowest's, and is given only where one that was run lies within 1 eV. It has to differ in its numbers of σ, π, δ or φ electrons, or of doubly filled orbitals.", "values": [{"distance_Å": 0.35, "screening": 0.0961, "electrons": "34 σ, 38 π, 16 δ, 4 φ", "spin": 2, "S²": 2.03, "highest_filled_level_eV": -4.33, "dipole_D": -4.03, "spin_in_other_methods": {"Hartree–Fock": 4}, "next_configuration_eV": 0.79, "starts_tried": 23}, {"distance_Å": 0.4, "screening": 0.0753, "electrons": "36 σ, 37 π, 15 δ, 4 φ", "spin": 2, "S²": 2.01, "highest_filled_level_eV": -3.95, "dipole_D": -1.37, "spin_in_other_methods": {"LDA": 0, "PBE0": 0, "ωB97M-V": 0, "Hartree–Fock": 4, "MP2": 0, "CCSD(T)": 0}, "next_configuration_eV": 0.01, "starts_tried": 24}, {"distance_Å": 0.45, "screening": 0.0606, "electrons": "36 σ, 37 π, 15 δ, 4 φ", "spin": 2, "S²": 2.01, "highest_filled_level_eV": -3.87, "dipole_D": -2.45, "spin_in_other_methods": {"LDA": 0, "PBE0": 0, "ωB97M-V": 0, "Hartree–Fock": 4, "MP2": 0, "CCSD(T)": 0}, "next_configuration_eV": 0.05, "starts_tried": 22}, {"distance_Å": 0.5, "screening": 0.05, "electrons": "36 σ, 38 π, 16 δ, 2 φ", "spin": 6, "S²": 12.04, "highest_filled_level_eV": -4.56, "dipole_D": -3.66, "starts_tried": 27}, {"distance_Å": 0.6, "screening": 0.0346, "electrons": "36 σ, 40 π, 16 δ", "spin": 0, "S²": 0.0, "highest_filled_level_eV": -4.73, "dipole_D": -4.94, "starts_tried": 16}, {"distance_Å": 0.7, "screening": 0.0236, "electrons": "36 σ, 40 π, 16 δ", "spin": 0, "S²": 0.0, "highest_filled_level_eV": -4.59, "dipole_D": -4.47, "starts_tried": 13}, {"distance_Å": 0.8, "screening": 0.016, "electrons": "36 σ, 40 π, 16 δ", "spin": 0, "S²": 0.0, "highest_filled_level_eV": -4.71, "dipole_D": -4.53, "starts_tried": 11}, {"distance_Å": 0.9, "screening": 0.0112, "electrons": "36 σ, 40 π, 16 δ", "spin": 0, "S²": 0.0, "highest_filled_level_eV": -4.89, "dipole_D": -4.87, "starts_tried": 11}, {"distance_Å": 1.0, "screening": 0.00811, "electrons": "36 σ, 40 π, 16 δ", "spin": 0, "S²": 0.0, "highest_filled_level_eV": -4.74, "dipole_D": -4.91, "starts_tried": 11}, {"distance_Å": 1.1, "screening": 0.00596, "electrons": "36 σ, 40 π, 16 δ", "spin": 0, "S²": 0.0, "highest_filled_level_eV": -4.07, "dipole_D": -4.42, "starts_tried": 15}, {"distance_Å": 1.2, "screening": 0.0044, "electrons": "36 σ, 40 π, 16 δ", "spin": 0, "S²": 0.0, "highest_filled_level_eV": -3.38, "dipole_D": -3.64, "spin_in_other_methods": {"Hartree–Fock": 2}, "next_configuration_eV": 0.24, "starts_tried": 35}, {"distance_Å": 1.3, "screening": 0.00321, "electrons": "37 σ, 40 π, 15 δ", "spin": 2, "S²": 2.01, "highest_filled_level_eV": -3.97, "dipole_D": -0.9, "spin_in_other_methods": {"ωB97M-V": 0, "MP2": 0}, "next_configuration_eV": 0.18, "starts_tried": 33}, {"distance_Å": 1.4, "screening": 0.00233, "electrons": "37 σ, 40 π, 15 δ", "spin": 2, "S²": 2.02, "highest_filled_level_eV": -3.29, "dipole_D": -0.73, "spin_in_other_methods": {"Hartree–Fock": 4}, "next_configuration_eV": 0.13, "starts_tried": 39}, {"distance_Å": 1.5, "screening": 0.00164, "electrons": "38 σ, 40 π, 14 δ", "spin": 4, "S²": 6.03, "highest_filled_level_eV": -3.67, "dipole_D": 0.11, "next_configuration_eV": 0.82, "starts_tried": 31}, {"distance_Å": 1.6, "screening": 0.00113, "electrons": "38 σ, 40 π, 14 δ", "spin": 4, "S²": 6.04, "highest_filled_level_eV": -4.16, "dipole_D": -0.61, "starts_tried": 28}, {"distance_Å": 1.8, "screening": 0.000474, "electrons": "38 σ, 40 π, 14 δ", "spin": 4, "S²": 6.05, "highest_filled_level_eV": -3.98, "dipole_D": -1.57, "spin_in_other_methods": {"MP2": 2, "CCSD(T)": 2}, "next_configuration_eV": 0.32, "starts_tried": 41}, {"distance_Å": 2.0, "screening": 9.3e-05, "electrons": "39 σ, 40 π, 13 δ", "spin": 2, "S²": 2.04, "highest_filled_level_eV": -4.69, "dipole_D": -3.07, "spin_in_other_methods": {"Hartree–Fock": 4, "MP2": 0}, "next_configuration_eV": 0.49, "starts_tried": 30}, {"distance_Å": 2.2, "screening": -0.000107, "electrons": "39 σ, 40 π, 13 δ", "spin": 2, "S²": 2.12, "highest_filled_level_eV": -4.92, "dipole_D": -3.64, "spin_in_other_methods": {"MP2": 0}, "next_configuration_eV": 0.74, "starts_tried": 32}, {"distance_Å": 2.4, "screening": -0.00019, "electrons": "39 σ, 40 π, 13 δ", "spin": 2, "S²": 2.48, "highest_filled_level_eV": -4.94, "dipole_D": -3.96, "spin_in_other_methods": {"MP2": 0}, "next_configuration_eV": 0.61, "starts_tried": 34}]}, "convergence_with_the_basis": [{"distance_Å": 0.5, "r²SCAN_eV": {"double_zeta": 3032.8, "triple_zeta": 3008.2, "quadruple_zeta": 2995.4}, "triple_over_quadruple_in_%": 0.4}, {"distance_Å": 1.0, "r²SCAN_eV": {"double_zeta": 247.1, "triple_zeta": 244.3, "quadruple_zeta": 243.1}, "triple_over_quadruple_in_%": 0.5}, {"distance_Å": 1.5, "r²SCAN_eV": {"double_zeta": 33.25, "triple_zeta": 32.96, "quadruple_zeta": 32.77}, "triple_over_quadruple_in_%": 0.6}, {"distance_Å": 2.0, "r²SCAN_eV": {"double_zeta": 1.442, "triple_zeta": 1.4, "quadruple_zeta": 1.377}, "triple_over_quadruple_in_%": 1.7}], "against_VASP": {"about": "How close VASP's PAW files can come. These are other runs than those above: r²SCAN without spin and with Fermi smearing of 0.3 eV, for the pair and its atoms, so that both codes treat spin and occupations alike. The values are free energies. VASP had its PBE-made files, a cubic box of 11 Å and the stated cutoff. Its error is against PySCF with all electrons, and includes those of its frozen cores, its overlapping spheres, its cutoff and its box, and that of PySCF's basis. The box's reached 3.5% in tests with Cs, at 3 eV. VASP's error is given as a percentage only where the all-electron repulsion is over 3 eV. A null is a run that didn't converge or finish, as VASP's may not where its spheres overlap far.", "values": [{"distance_Å": 1.0, "all_electrons_eV": 241.6, "VASP_eV": {"Nb_pv and Sb at 400 eV": 79.46, "Nb_sv and Sb at 400 eV": 139.0, "Nb_sv_GW and Sb_sv_GW at 900 eV": 264.8}, "error_in_%": {"Nb_pv and Sb at 400 eV": -67.1, "Nb_sv and Sb at 400 eV": -42.5, "Nb_sv_GW and Sb_sv_GW at 900 eV": 9.6}}, {"distance_Å": 1.1, "all_electrons_eV": 160.4, "VASP_eV": {"Nb_pv and Sb at 400 eV": 60.97, "Nb_sv and Sb at 400 eV": 108.5, "Nb_sv_GW and Sb_sv_GW at 900 eV": 169.2}, "error_in_%": {"Nb_pv and Sb at 400 eV": -62.0, "Nb_sv and Sb at 400 eV": -32.4, "Nb_sv_GW and Sb_sv_GW at 900 eV": 5.4}}, {"distance_Å": 1.2, "all_electrons_eV": 107.4, "VASP_eV": {"Nb_pv and Sb at 400 eV": 48.02, "Nb_sv and Sb at 400 eV": 85.32, "Nb_sv_GW and Sb_sv_GW at 900 eV": 110.3}, "error_in_%": {"Nb_pv and Sb at 400 eV": -55.3, "Nb_sv and Sb at 400 eV": -20.6, "Nb_sv_GW and Sb_sv_GW at 900 eV": 2.7}}, {"distance_Å": 1.3, "all_electrons_eV": 71.77, "VASP_eV": {"Nb_pv and Sb at 400 eV": 38.03, "Nb_sv and Sb at 400 eV": 64.57, "Nb_sv_GW and Sb_sv_GW at 900 eV": 72.78}, "error_in_%": {"Nb_pv and Sb at 400 eV": -47.0, "Nb_sv and Sb at 400 eV": -10.0, "Nb_sv_GW and Sb_sv_GW at 900 eV": 1.4}}, {"distance_Å": 1.4, "all_electrons_eV": 47.59, "VASP_eV": {"Nb_pv and Sb at 400 eV": 29.74, "Nb_sv and Sb at 400 eV": 46.19, "Nb_sv_GW and Sb_sv_GW at 900 eV": 47.9}, "error_in_%": {"Nb_pv and Sb at 400 eV": -37.5, "Nb_sv and Sb at 400 eV": -3.0, "Nb_sv_GW and Sb_sv_GW at 900 eV": 0.7}}, {"distance_Å": 1.5, "all_electrons_eV": 31.15, "VASP_eV": {"Nb_pv and Sb at 400 eV": 22.56, "Nb_sv and Sb at 400 eV": 31.38, "Nb_sv_GW and Sb_sv_GW at 900 eV": 31.18}, "error_in_%": {"Nb_pv and Sb at 400 eV": -27.6, "Nb_sv and Sb at 400 eV": 0.7, "Nb_sv_GW and Sb_sv_GW at 900 eV": 0.1}}, {"distance_Å": 1.6, "all_electrons_eV": 19.74, "VASP_eV": {"Nb_pv and Sb at 400 eV": 16.18, "Nb_sv and Sb at 400 eV": 20.22, "Nb_sv_GW and Sb_sv_GW at 900 eV": 19.68}, "error_in_%": {"Nb_pv and Sb at 400 eV": -18.0, "Nb_sv and Sb at 400 eV": 2.5, "Nb_sv_GW and Sb_sv_GW at 900 eV": -0.3}}, {"distance_Å": 1.8, "all_electrons_eV": 5.823, "VASP_eV": {"Nb_pv and Sb at 400 eV": 5.622, "Nb_sv and Sb at 400 eV": 6.017, "Nb_sv_GW and Sb_sv_GW at 900 eV": 5.778}, "error_in_%": {"Nb_pv and Sb at 400 eV": -3.5, "Nb_sv and Sb at 400 eV": 3.3, "Nb_sv_GW and Sb_sv_GW at 900 eV": -0.8}}, {"distance_Å": 2.0, "all_electrons_eV": -0.859, "VASP_eV": {"Nb_pv and Sb at 400 eV": -0.799, "Nb_sv and Sb at 400 eV": -0.88, "Nb_sv_GW and Sb_sv_GW at 900 eV": -0.881}}, {"distance_Å": 2.2, "all_electrons_eV": -3.647, "VASP_eV": {"Nb_pv and Sb at 400 eV": -3.621, "Nb_sv and Sb at 400 eV": -3.682, "Nb_sv_GW and Sb_sv_GW at 900 eV": -3.656}}, {"distance_Å": 2.4, "all_electrons_eV": -4.465, "VASP_eV": {"Nb_pv and Sb at 400 eV": -4.443, "Nb_sv and Sb at 400 eV": -4.478, "Nb_sv_GW and Sb_sv_GW at 900 eV": -4.467}}]}, "notes_on_the_results": {"doubts": ["At 1.4 Å a coupled-cluster amplitude is over 0.25, so one determinant describes the pair poorly, and MP2 and CCSD(T) are less sure there."]}, "run_times": ["a free atom's levels in PySCF, in r²SCAN and then Hartree–Fock, to choose its frozen core, 2 runs (1 atoms): 13 to 17 s each on 16 vCPUs (AMD EPYC).", "all-electron runs of a free atom in PySCF: a search of its configurations in r²SCAN, and then LDA, PBE0, ωB97M-V, Hartree–Fock, MP2 and CCSD(T), 2 runs (1 atoms): 137 to 170 s each on 16 vCPUs (AMD EPYC).", "all-electron runs of the pair at each distance in PySCF: a search of its configurations in r²SCAN, and then LDA, PBE0, ωB97M-V, Hartree–Fock, MP2 and CCSD(T) (2 atoms): 8,393 s on 32 vCPUs (AMD EPYC).", "a search of the pair's configurations, in all-electron Hartree–Fock in PySCF (2 atoms): 4,350 s on 16 vCPUs (AMD EPYC).", "all-electron runs of a free atom in PySCF, from each high-spin filling of its s and d orbitals: r²SCAN, LDA, PBE0, ωB97M-V, Hartree–Fock, MP2 and CCSD(T) (1 atoms): 182 s on 16 vCPUs (AMD EPYC).", "all-electron r²SCAN single points without spin in PySCF, of the pair and its atoms (2 atoms): 172 s on 16 vCPUs (AMD EPYC)."]}